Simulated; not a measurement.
{"formula": "Mn2CuAu6", "space_group": "P4_2/mnm", "property": "magnetocrystalline anisotropy and orbital moments", "method": {"name": "r²SCAN with spin–orbit coupling, in the projected form, by second variation, summed by tetrahedra, without the spins' canting", "program": "dft", "known_error": "On 20 ferromagnetic metals in our tests, given their measured structures and orders, it had the measured easy direction for 16 and the anisotropy constant within a factor of two for 10, but another order can reverse its sign. r²SCAN has no unique form for spins that can tilt. On 60 random magnets with small cells, in the DFT code but with smearing, older PAW data and coarser k-meshes, the spin–orbit part in its multicollinear form, which we trust less, differed from the projected form's by a median of 21%, and had the other sign for 6."}, "notes": ["These values belong to the calculated collinear order, which may well not be the real one, and another order would have others.", "The anisotropy field is 2K/M, the magnetic hardness is √(K/μ₀M²), and the bound on the energy product is for a coercivity as large as that field.", "With so heavy an element, second variation can be a third off a self-consistent result.", "The anisotropy is for 0 K, and includes the dipolar energy. We haven't tested the orbital moments against measurements.", "An element's sites are numbered as they come in the structure.", "The remaining notes are on the crystal's structure and ground state.", "r²SCAN can give a metal moments that are too large, or that the real one lacks, and can choose the wrong order."], "caution": "The crystal's structure or ground state is in some doubt; see the notes after the results.", "structure": {"cell": {"a": 8.507, "c": 4.058}, "sites": [["Mn", "4f", 0.321, 0.321, 0], ["Cu", "2a", 0, 0, 0], ["Au", "4g", 0.354, 0.646, 0], ["Au", "8i", 0.0121, 0.6763, 0]], "relaxed_in": "r²SCAN", "starting_structure": "a calculated one from the Alexandria database"}, "values": {"anisotropy_constant_MJ_per_m3": 1.46, "anisotropy_energy_meV_per_magnetic_atom": 0.67, "easy_axis": "c", "direction_is_clear_of_the_k_point_error": true, "anisotropy_field_T": 5.3, "magnetic_hardness_parameter": 1.96, "bound_on_the_energy_product_kJ_per_m3": 95, "spin_magnetisation_T": 0.69, "orbital_moments_μB": {"spins along c": {"Mn": 0.0, "Au1": 0.021, "Au2": 0.014}, "spins along a": {"Mn": 0.004, "Au1": 0.017, "Au2": 0.014}}}, "ground_state": {"method": "r²SCAN", "program": "dft", "energy_above_hull_meV_per_atom": 10, "magnetic_order": "ferromagnetic", "kind_of_order_is_decided_in_this_method": false}, "notes_on_the_results": {"notes": ["Spin–orbit coupling is added to the collinear state by second variation. In r²SCAN the spin moments within atomic spheres are Mn 4.22, Au1 0.05, Au2 0.03 μB.", "The easy axis is c. Spins at right angles to it, along a, cost 0.67 meV per magnetic atom more, so K = 1.46 MJ/m³, to within about 0.04 from the k-points and how they are summed.", "In meV per magnetic atom, the energy along a less that along c is made of +0.67 from spin–orbit coupling in second variation with smearing, −0.01 from removing the smearing and +0.01 from the dipolar fields between the atoms (without a sample's shape). Half the change in each element's spin–orbit energy is Mn −0.05, Cu −0.01, Au +0.66. That splits what two elements cause together equally between them, and would add up to the first part if second order were exact.", "Orbital moments are means over a site's atoms, projected on orthogonalised (Löwdin) atomic orbitals, in second variation, and positive where parallel to the atom's spin.", "The dipolar part is summed over the spin density of the run without spin–orbit coupling. It leaves out each atom's field on itself, taking an atom to be all the points that lie nearest to it.", "In its projected form, r²SCAN sees the spin density only along the direction that is being tested, so a tilt of the spins away from that direction has no exchange field. Symmetry lets the spins cant when they lie along some of these directions. The projected form leaves out the energy of that canting, which can exceed the whole anisotropy, and reverse its sign.", "The finest k-mesh has 6,075 points. The directions' energies are summed on it by tetrahedra, which have no smearing but converge more slowly with the k-mesh. The density, the spin and orbital moments and the elements' shares have a Gaussian smearing of 0.1 eV. The PAW data and the cutoff, of 528 eV, are the defaults of the DFT code.", "The remaining notes are on the crystal's structure and ground state.", "The magnetic order is undecided, since the lowest states are too close to rank with confidence."]}, "run_times": {"this_property": ["r²SCAN single point (18 atoms, 225 k-points, spin-polarised): 40 s on 8 vCPUs (Intel Xeon).", "NumPy and SciPy, dipolar sum over the spin density: 11 s on 8 vCPUs (Intel Xeon).", "r²SCAN single point with force-theorem magnetic anisotropy, continued from the converged state, 2 runs (18 atoms, 225 k-points, spin-polarised): 9.3 min (1,800-point k-mesh for the non-self-consistent bands) and 18 min (6,075-point k-mesh for the non-self-consistent bands) on 8 vCPUs (Intel Xeon).", "Together these used 3.8 vCPU-hours."]}}